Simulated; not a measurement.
{"title": "Dissociative adsorption, on bare amorphous InGaZnO₄: MgCp₂ dissociates at its bond to Cp", "sort": "dissociative adsorption", "process": "Steps of this sort occur in chemical vapour and atomic layer deposition. These molecules and this surface are one of many combinations that were calculated for comparison, and need not be a working process.", "equation": "MgCp₂ → Mg(C₅H₅)* + C₅H₅*", "notation": "A star marks what is bound to the surface. Cp is cyclopentadienyl.", "surface": "bare amorphous InGaZnO₄", "molecules": ["MgCp₂, bis(cyclopentadienyl)magnesium"], "series": [{"series": "on several surfaces: MgCp₂ dissociates at its bond to Cp", "what_changes": "the surface", "here": "bare amorphous InGaZnO₄"}], "method": {"slab": "The slab was cut from a glass that the learned potential PET-MAD-S 1.6 quenched from the melt, and that r²SCAN+rVV10 relaxed to zero stress. Its lower part is held, and carries three split water molecules. That potential placed the water, and annealed the slab, and r²SCAN+rVV10 then chose among several forms. This is one patch of 1.2 nm² of one glass, whose sites differ from each other and from other patches'. For this record DFT relaxed all but the 49 held atoms of the slab's 93 (Ga₁₂In₁₂Zn₁₂H₆O₅₁), in a periodic cell of 10.83 by 10.76 Å at 88° (1.16 nm²) that is 30 Å high. Any DFT that went into making the slab beforehand, as for its lattice constants, was done in our DFT code, another plane-wave PAW code.", "dft": "Plane-wave PAW DFT in VASP 6.6.1, with a cutoff of 500 eV, the Γ point alone, Gaussian smearing of 0.01 eV and a dipole correction. Each gas is one molecule in a box, at the same cutoff. The PAW datasets are VASP's C_GW_new, Ga_d, H_GW, In_d, Mg, O_GW_new and Zn_GW, whose projectors are applied in real space on slabs. Structures were converged on r²SCAN+rVV10's own forces, to 0.03 eV/Å unless a doubt says otherwise, by our optimiser, in which a learned potential only chooses the next point. Each energy is then a single point from a fresh start, with its total moment held at a whole number. Where a closed shell on a slab had orbitals that polarise easily, or a narrow gap, a start with opposed moments was tried too, and a triplet if that won, if the gap was narrow or, in r²SCAN+rVV10, if one atom had filled and empty levels close together. A molecule with a small gap was tried at other total moments. Other methods began from r²SCAN+rVV10's moments, and on a slab kept an open shell's total. The lowest state is given, and that search can miss a lower one. The values in HSE06-D3(BJ), rev-vdW-DF2 and RPBE are such single points on r²SCAN+rVV10's structures, and not those methods' own minima or saddles. RPBE has no dispersion term, so can put a state that dispersion binds, as it does a large adsorbed molecule, far too high. Short launches in RPBE start each run, seed its spins, and print the charges of r²SCAN+rVV10's orbitals, which they then hold still. Their energies and forces, of which VASP can warn, aren't used.", "search": "Paths were searched with the potential PET-MAD (PET-MAD-S 1.6, learned from r²SCAN without spin), with D3(BJ) added. From 16 choices of reacting atoms it relaxed 241 poses with the bonds half made, tried to climb from 33 of them to saddles, and drove the bonds from 20 other starts, and found 14 paths, repeats included. The choices were of these sorts: with the molecule's Mg brought to an O atom bonded to two Ga, and its C to a Zn atom bonded to three O; with the molecule's Mg brought to an O atom bonded to one Ga and one In, and its C to an In atom bonded to four O, across the bond between those; with the molecule's Mg brought to an O atom bonded to one Ga and one In, and its C to a Ga atom bonded to four O; with the molecule's Mg brought to an O atom bonded to two Ga, and its C to a Ga atom bonded to four O, across the bond between those; with the molecule's Mg brought to an O atom bonded to two Ga and one Zn, and its C to a Zn atom bonded to three O, across the bond between those; with the molecule's Mg brought to an O atom bonded to three Zn, and its C to a Zn atom bonded to three O, across the bond between those; with the molecule's Mg brought to an O atom bonded to one Ga and one In, and its C to a Ga atom bonded to four O, across the bond between those; with the molecule's Mg brought to an O atom bonded to one Ga, one In and one Zn, and its C to a Zn atom bonded to three O, across the bond between those. A second learned potential made 186 further searches for saddles and relaxed 200 poses of the adsorbed gas. A path, or another reaction altogether, may exist."}, "known_errors": ["This sort of step missed our check against measurements. Against 2 measured activation energies of water's and methanol's sticking on Si(001), with zero-point terms added, r²SCAN+rVV10 was off by 0.45 eV on average (123% of their mean size), and too low in each. On the same structures the error was 0.27 eV (74%) in HSE06-D3(BJ), 0.33 eV (92%) in rev-vdW-DF2, 0.15 eV (40%) in RPBE. An apparent activation energy of sticking is only a rough measure of the saddle's energy from the gas. No precursor was checked. These checks, and any counts of repeated searches, are from calculations in our DFT code, another code. On our DFT code's structures for 81 cases, VASP's barriers and energies differed from that code's by a mean 0.016 eV in r²SCAN+rVV10 (1.4% of their mean size), by 0.009 eV or less in HSE06-D3(BJ) and RPBE (under 1%), and by 0.031 eV in rev-vdW-DF2 (3%). In the 38 quickest of 64 cases that were repeated whole, r²SCAN+rVV10's values differed by a median 0.013 eV (1%). But three of those searches ended with another path or site, and had values up to fourfold, or 1.5 eV, apart.", "In 97 random steps of this kind, searched with one potential, a second search with twice the tries found a path more than 0.1 eV lower, or one with no barrier, in 16, where barriers averaged 0.9 eV. Three slower ones hadn't ended, and neither search can find a mechanism that wasn't among its routes.", "In our DFT code, a finer k-mesh moved barriers and reaction energies by under 0.01 eV on average (under 1%), and by 0.17 eV at most.", "Energies are electronic ones, extrapolated to no smearing, with no zero-point, thermal or entropy terms and no spin–orbit coupling. They hold for this slab and coverage, and the slab's size wasn't varied for this case."], "doubts": ["Some of these results are doubtful; see the notes after them."], "reacting_bonds": {"where_the_product's_search_began": "with the molecule's Mg brought to an O atom bonded to one Ga and one In, and its C to an In atom bonded to four O, across the bond between those", "bonds_to_form": ["Mg94–O82", "C95–In63"], "bonds_to_break": ["Mg94–C95", "Mg94–C96", "Mg94–C97", "Mg94–C98", "Mg94–C99"], "bonds_free_to_break_or_stay": ["O82–In63"]}, "outcome": "No path for this step was found, so the barrier is unknown. One search ended thus: “The search hadn't ended after 50 DFT calculations.” The surface after the step is the product that the potential put first, relaxed by DFT. The lowest product found is another.", "values": [{"quantity": "barrier", "definition": "No path was found.", "eV": null}, {"quantity": "adsorption energy", "definition": "The energy of the adsorbed complex less that of the reactants apart. In that state a ligand has largely left its centre, so the gas isn't merely adsorbed. Places near the reacting sites were searched, and DFT also began from the lowest pose of a separate search over the whole face.", "eV": null, "withheld_because": ["In the adsorbed complex, Mg94–C106, Mg94–C107, Mg94–C108 and Mg94–C109 parted, so that isn't a state of the whole gas."]}, {"quantity": "reaction energy", "definition": "The energy of the surface after the step less that of the reactants apart. It's negative where the step releases energy.", "eV": {"r²SCAN+rVV10": -2.91, "HSE06-D3(BJ)": -2.96, "rev-vdW-DF2": -2.61, "RPBE": -0.58}, "agreement": "The slab's 3 methods with dispersion agree on the sign, and span 0.35 eV, or 12% of r²SCAN+rVV10's value. RPBE, without dispersion, has the same sign as r²SCAN+rVV10."}, {"quantity": "reaction energy to the lowest product found", "definition": "The same equation's energy, to the lowest product of a separate search over sites and conformers, which a learned potential proposed and DFT relaxed. No path to that product was calculated. This case's series take this value. Its route or site, before it relaxed: with the molecule's Mg brought to an O atom bonded to one Ga and one In, and its C to an In atom bonded to four O, across the bond between those. In it In63 is bonded to O76, O82, C95 and O68; O82 is bonded to Ga84, Mg94 and In63; Mg94 is bonded to O82, O74, O68, C106, C107 and C105; C95 is bonded to H100, C99, C96 and In63; C96 is bonded to H101, C97 and C95; C97 is bonded to H102, C96 and C98; C98 is bonded to H103, C99 and C97; C99 is bonded to H104, C98 and C95.", "eV": {"r²SCAN+rVV10": -3.26, "HSE06-D3(BJ)": -3.43, "rev-vdW-DF2": -3.03, "RPBE": -1.43}, "agreement": "The slab's 3 methods with dispersion agree on the sign, and span 0.40 eV, or 12% of r²SCAN+rVV10's value. RPBE, without dispersion, has the same sign as r²SCAN+rVV10."}], "notes": ["HSE06-D3(BJ)'s exact exchange is on VASP's coarser grid (PRECFOCK = Fast). "], "states": {"about": "All of these are r²SCAN+rVV10's, unless a key names another method. An atom's number is its place in the cell, and a bonded neighbour is any atom within about 1.3 times the sum of the covalent radii, which at a saddle can be a mere contact. Energies count from the surface before the step, with any arriving gas far away. A slab's gap and edges are those of the whole thin slab at its k-points, surface states and underside included, so they aren't the material's own. Where a molecule has no bound empty level, its LUMO is a state of its box. The dipole is the whole cell's, and is positive where its positive end is on top. Bader's charges are from VASP's smooth valence density, in basins that critic2 found, and in tests lay up to 0.23 e from those of our DFT code (about 6% of Si's, and 10% of H's). Bader's charges are left out where their basins were doubtful, and on a slab with covalent bonds between like atoms, where their signs can mislead. Hirshfeld's are on another scale, and are usually several times smaller. ", "in_order": [{"state": "the surface before the step", "is": "a minimum", "lengths_Å": {"O82–In63": 2.01}, "bonded_neighbours_Å": {"In63": "O76 1.98, O82 2.01, O68 2.08, O72 2.30", "O82": "Ga84 1.78, In63 2.01"}, "bader_charges_e": {"In63": 1.81, "O82": -1.15}, "hirshfeld_charges_e": {"In63": 0.63, "O82": -0.42}, "gap_eV": {"r²SCAN+rVV10": 1.92, "HSE06-D3(BJ)": 2.99}, "band_edges_from_the_vacuum_eV": {"r²SCAN+rVV10": {"highest_filled": -7.24, "lowest_empty": -5.32}, "HSE06-D3(BJ)": {"highest_filled": -8.03, "lowest_empty": -5.04}}, "dipole_e_Å": -1.21}, {"state": "the arriving gas", "is": "a molecule of MgC₁₀H₁₀", "lengths_Å": {"Mg94–C95": 2.32, "Mg94–C96": 2.32, "Mg94–C97": 2.32, "Mg94–C98": 2.32, "Mg94–C99": 2.32}, "bonded_neighbours_Å": {"Mg94": "10 C at 2.32 to 2.32", "C95": "H100 1.08, C96 1.42, C99 1.42, Mg94 2.32", "C96": "H101 1.08, C97 1.42, C95 1.42, Mg94 2.32", "C97": "H102 1.08, C96 1.42, C98 1.42, Mg94 2.32", "C98": "H103 1.08, C97 1.42, C99 1.42, Mg94 2.32", "C99": "H104 1.08, C95 1.42, C98 1.42, Mg94 2.32"}, "hirshfeld_charges_e": {"Mg94": 0.47, "C95": -0.1, "C96": -0.1, "C97": -0.1, "C98": -0.1, "C99": -0.1}, "homo_lumo_gap_eV": {"r²SCAN+rVV10": 5.28, "HSE06-D3(BJ)": 5.42}}, {"state": "the adsorbed complex", "is": "a minimum off the path, which may lie at another site", "lengths_Å": {"Mg94–C95": 2.44, "Mg94–C96": 2.44, "Mg94–C97": 2.4, "Mg94–C98": 2.38, "Mg94–C99": 2.4, "Mg94–O82": 1.96, "Mg94–O74": 2.06}, "bonded_neighbours_Å": {"O74": "Ga70 1.89, Zn62 1.91, Mg94 2.06, In64 2.50", "O82": "Ga84 1.81, Mg94 1.96, In63 2.09", "Mg94": "O82 1.96, O74 2.06, C98 2.38, C97 2.40, C99 2.40, C96 2.44, C95 2.44, C105 2.58", "C95": "H100 1.08, C96 1.42, C99 1.42, Mg94 2.44", "C96": "H101 1.08, C97 1.41, C95 1.42, Mg94 2.44", "C97": "H102 1.08, C96 1.41, C98 1.42, Mg94 2.40", "C98": "H103 1.08, C99 1.41, C97 1.42, Mg94 2.38", "C99": "H104 1.08, C98 1.41, C95 1.42, Mg94 2.40"}, "hirshfeld_charges_e": {"O74": -0.36, "O82": -0.4, "Mg94": 0.4, "C95": -0.09, "C96": -0.08, "C97": -0.09, "C98": -0.09, "C99": -0.09}, "gap_eV": {"r²SCAN+rVV10": 1.0, "HSE06-D3(BJ)": 1.65}, "dipole_e_Å": -0.88, "other_bonds_since_the_reactants": "In63–C109 and O74–Mg94 formed, and In63–O72, Mg94–C106, Mg94–C107, Mg94–C108 and Mg94–C109 parted"}, {"state": "the surface after the step", "is": "a minimum", "energy_eV": -2.91, "lengths_Å": {"Mg94–O82": 1.95, "C95–In63": 2.26, "Mg94–C95": 3.98, "Mg94–C96": 5.18, "Mg94–C97": 5.36, "Mg94–C98": 5.15, "Mg94–C99": 4.04, "O82–In63": 2.13}, "bonded_neighbours_Å": {"In63": "O76 1.99, O82 2.13, O68 2.19, C95 2.26", "O82": "Ga84 1.82, Mg94 1.95, In63 2.13", "Mg94": "O82 1.95, O74 1.96, O68 2.12, C108 2.35, C107 2.36, C109 2.59, C106 2.61", "C95": "H100 1.09, C96 1.46, C99 1.46, In63 2.26", "C96": "H101 1.08, C97 1.37, C95 1.46", "C97": "H102 1.08, C96 1.37, C98 1.43", "C98": "H103 1.09, C99 1.37, C97 1.43", "C99": "H104 1.08, C98 1.37, C95 1.46"}, "hirshfeld_charges_e": {"In63": 0.59, "O82": -0.41, "Mg94": 0.38, "C95": -0.1, "C96": -0.07, "C97": -0.08, "C98": -0.07, "C99": -0.07}, "gap_eV": {"r²SCAN+rVV10": 0.96, "HSE06-D3(BJ)": 1.67}, "band_edges_from_the_vacuum_eV": {"r²SCAN+rVV10": {"highest_filled": -5.61, "lowest_empty": -4.65}, "HSE06-D3(BJ)": {"highest_filled": -6.05, "lowest_empty": -4.37}}, "dipole_e_Å": -0.79, "other_bonds_since_the_reactants": "Zn62–C105, O68–Mg94 and O74–Mg94 formed, and In63–O72 parted"}]}, "structures": {"about": "Positions in Å of the reacting groups and the atoms that hold them, with the vacuum along +z. The slab is periodic in its plane, so two bonded atoms may be printed a cell apart. The minima and saddles are r²SCAN+rVV10's.", "the surface before the step": "Zn62 -1.81 0.12 15.44; In63 1.96 3.08 16.27; O68 1.39 1.50 15.03; O72 1.20 4.70 14.82; O74 -1.43 1.95 15.41; O76 3.91 3.34 16.47; O82 0.49 3.85 17.39; Ga84 -0.08 5.04 16.19", "the surface after the step": "Zn62 -1.84 -0.05 15.73; In63 2.39 2.70 16.80; O68 1.10 1.42 15.56; O72 0.94 4.48 14.52; O74 -1.54 1.92 15.46; O76 3.68 4.04 16.10; O82 0.53 3.61 17.27; Ga84 0.04 4.87 16.05; Mg94 -0.36 1.89 17.02; C95 3.34 1.44 18.42; C96 4.71 1.79 18.07; C97 5.25 0.75 17.35; C98 4.29 -0.31 17.28; C99 3.14 0.08 17.93; H100 2.87 1.81 19.33; H101 5.18 2.74 18.28; H102 6.21 0.74 16.87; H103 4.42 -1.29 16.83; H104 2.27 -0.54 18.11; C105 -1.79 -0.27 17.89; C106 -0.40 -0.41 18.26; C107 -0.03 0.69 19.03; C108 -1.19 1.53 19.19; C109 -2.25 0.95 18.51; H110 -2.44 -1.14 17.72; H111 0.22 -1.26 18.03; H112 0.93 0.86 19.49; H113 -1.22 2.46 19.75; H114 -3.26 1.32 18.48"}, "notes_on_the_results": {"doubts": ["Off the path, the search met a minimum at -2.79 eV in r²SCAN+rVV10, in which bonds have already changed (Mg94–C95 and Mg94–C99 parted). So there may be an easier way, and no value counts from it."]}, "run_times": ["search for the step's paths with the learned potential PET-MAD and D3(BJ) (114 atoms): 8,821 s on 16 vCPUs (AMD EPYC).", "first guesses at the step's saddles with the learned potential PET-MAD and D3(BJ) (114 atoms): 633 s on 16 vCPUs (AMD EPYC).", "searches for saddles and their ends with a learned potential, and not DFT, 3 runs (114 atoms): 34 to 558 s each on one shared H100.", "turning groups about their bonds, with no energies: 4 s on 4 vCPUs (AMD EPYC).", "relaxations with a learned potential, and not DFT, 2 runs (114 atoms): 50 to 116 s each on one shared H100.", "checks of the proposed structures with the learned potential PET-MAD and D3(BJ), 2 runs (114 atoms): 20 to 293 s each on 8 vCPUs (AMD EPYC).", "r²SCAN+rVV10 relaxation in VASP, with the learned potential PET-MAD choosing the steps, 11 runs (93 to 114 atoms): 1,095 to 9,487 s each on 32 vCPUs (AMD EPYC, Intel Xeon).", "r²SCAN+rVV10 single point in VASP, after a rough start in RPBE, 10 runs (93 to 114 atoms): 597 to 1,204 s each on 32 vCPUs (AMD EPYC, Intel Xeon).", "r²SCAN+rVV10 relaxation of a molecule in VASP, with the learned potential PET-MAD choosing the steps, 2 runs (21 atoms): 1,641 to 1,974 s each on 8 vCPUs (AMD EPYC).", "r²SCAN+rVV10 single point of a molecule in VASP, after a rough start in RPBE (21 atoms): 213 s on 8 vCPUs (AMD EPYC).", "r²SCAN+rVV10 search for saddles and their ends in VASP, with the learned potential PET-MAD choosing the steps (114 atoms): 87,990 s on 32 vCPUs (AMD EPYC).", "search for the lowest product with the learned potential PET-MAD and D3(BJ) (114 atoms): 645 s on 16 vCPUs (AMD EPYC).", "rev-vdW-DF2 single point in VASP, after a rough start in RPBE, 4 runs (93 to 114 atoms): 790 to 1,891 s each on 16 vCPUs (AMD EPYC, Intel Xeon).", "RPBE single point in VASP, after a rough start in RPBE, 4 runs (93 to 114 atoms): 331 to 1,157 s each on 16 vCPUs (AMD EPYC, Intel Xeon).", "HSE06-D3(BJ) single point in VASP, after a rough start in RPBE, 4 runs (93 to 114 atoms): 976 to 1,161 s each on 32 vCPUs (AMD EPYC, Intel Xeon).", "rev-vdW-DF2 single point of a molecule in VASP, after a rough start in RPBE (21 atoms): 155 s on 8 vCPUs (Intel Xeon).", "RPBE single point of a molecule in VASP, after a rough start in RPBE (21 atoms): 50 s on 8 vCPUs (AMD EPYC).", "HSE06-D3(BJ) single point of a molecule in VASP, after a rough start in RPBE (21 atoms): 111 s on 8 vCPUs (Intel Xeon).", "r²SCAN+rVV10 force constants by finite differences in VASP, 3 runs (93 to 114 atoms): 6,184 to 25,349 s each on 32 vCPUs (AMD EPYC, Intel Xeon).", "r²SCAN+rVV10 force constants by finite differences in VASP (21 atoms): 4,943 s on 8 vCPUs (AMD EPYC)."]}